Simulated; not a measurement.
{"formula": "RaPb5Br12", "space_group": "C2/m", "property": "electric field gradients and quadrupole couplings", "method": {"name": "r²SCAN+rVV10", "program": "dft", "known_error": "In our tests on 74 crystals, 83 quadrupole couplings of various elements lay typically 10% from the measured ones, and within 25% four times in five, though small ones can be far off."}, "notes": ["The gradients are for atoms at rest. Vzz is the tensor's principal value of largest size. A coupling is the size of eQVzz/h, for the isotope's tabulated quadrupole moment Q (Stone, IAEA, INDC(NDS)-0833, 2021). A site's number counts its element's sites in the structure's order.", "Spin–orbit coupling is left out, which can move the gradients at and beside Pb. In our tests it moved some heavy elements' by next to nothing, and Bi's in Bi₂Se₃ by over half.", "The remaining notes are on the crystal's structure and ground state.", "Nearly all the compounds of Ra from which the hull is built are copies of like elements' compounds, so a missing competing phase is likelier than usual.", "Without spin–orbit coupling, the gap in r²SCAN+rVV10 of a halide of Tl or Pb is typically about 10% too narrow.", "With spin–orbit coupling a gap in r²SCAN+rVV10 is usually too narrow, so it needn't be nearer the real one than the gap without."], "values": {"sites": {"Ra": {"Vzz_1e21_V_per_m2": 11.0, "asymmetry": 0.02}, "Pb1": {"Vzz_1e21_V_per_m2": 9.43, "asymmetry": 0.34}, "Pb2": {"Vzz_1e21_V_per_m2": 5.28, "asymmetry": 0.01}, "Pb3": {"Vzz_1e21_V_per_m2": 9.39, "asymmetry": 0.17}, "Br1": {"Vzz_1e21_V_per_m2": -2.89, "asymmetry": 0.31, "Vzz_axis": "at 60° to its shortest bond (to Pb)", "isotope": "79Br", "quadrupole_coupling_size_MHz": 21.6, "highest_NQR_line_MHz": 11.0}, "Br2": {"Vzz_1e21_V_per_m2": -7.71, "asymmetry": 0.69, "Vzz_axis": "towards a neighbouring Ra", "isotope": "79Br", "quadrupole_coupling_size_MHz": 57.6, "highest_NQR_line_MHz": 31.0}, "Br3": {"Vzz_1e21_V_per_m2": -5.64, "asymmetry": 0.17, "Vzz_axis": "at 60° to its shortest bond (to Pb)", "isotope": "79Br", "quadrupole_coupling_size_MHz": 42.1, "highest_NQR_line_MHz": 21.1}, "Br4": {"Vzz_1e21_V_per_m2": -7.75, "asymmetry": 0.71, "Vzz_axis": "towards a neighbouring Ra", "isotope": "79Br", "quadrupole_coupling_size_MHz": 57.8, "highest_NQR_line_MHz": 31.2}}}, "structure": {"cell": {"a": 7.886, "b": 13.655, "c": 12.409, "beta": 102.24}, "sites": [["Ra", "2a", 0, 0, 0], ["Pb", "2d", 0, 0.5, 0.5], ["Pb", "4g", 0, 0.3334, 0], ["Pb", "4h", 0, 0.1666, 0.5], ["Br", "4i", 0.1232, 0, 0.3663], ["Br", "4i", 0.3129, 0, 0.8626], ["Br", "8j", 0.1236, 0.3328, 0.3725], ["Br", "8j", 0.2252, 0.1794, 0.1372]], "relaxed_in": "r²SCAN+rVV10", "starting_structure": "a guess, made by putting other elements into another crystal's structure, with its cell estimated from like compounds, by learned potentials and a fit to DFT's volumes"}, "ground_state": {"method": "r²SCAN+rVV10", "program": "dft", "energy_above_hull_meV_per_atom": 66, "magnetic_order": "none"}, "notes_on_the_results": {"notes": ["By Löwdin's projections, Br2's p orbital along the axis of Vzz holds 1.86 electrons, and the two across it 1.77 each on average; Br3's p orbital along the axis of Vzz holds 1.84 electrons, and the two across it 1.77 each on average; Br4's p orbital along the axis of Vzz holds 1.86 electrons, and the two across it 1.77 each on average. These counts move charge from anions to cations, so they compare only between sites with like neighbours, and to about 0.03 electron. In our tests an imbalance of under 0.2 electron followed the gradient poorly.", "We haven't compared a gradient at Ra, Pb1, Pb2 and Pb3 with measurement, so the known error doesn't cover it."]}, "run_times": {"this_property": ["r²SCAN+rVV10 single point with electric field gradients (18 atoms, 63 k-points): 28 s on 16 vCPUs (Intel Xeon).", "r²SCAN+rVV10 single point (18 atoms, 63 k-points): 19 s on 16 vCPUs (Intel Xeon).", "Together these used 13 vCPU-minutes."]}}